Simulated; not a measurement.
{"formula": "Bi6MgO8(SO4)2", "space_group": "C2", "property": "refractive index and optical absorption", "method": {"name": "r²SCAN by independent particles, moved to HSE06's gap, without excitons, local fields, phonons or spin–orbit coupling", "program": "dft", "known_error": "In our tests on 54 crystals with direct gaps over 1.2 eV, it missed the refractive index measured below the gap by 3% on average, while Abbe numbers were about a quarter too high, and absorption near the edge was often only half the measured."}, "notes": ["Local fields, which are strong in a molecule or a molecular ion, would lower the index most along its bonds, and can halve the birefringence. If p, d or f levels of Bi form a band edge, spin–orbit coupling mixes them, which can brighten a weak or forbidden transition, though not one that parity forbids, and can shrink the spread between polarisations.", "The onsets share the error of HSE06's gap. In our tests on 56 compounds of Tl, Pb or Bi, HSE06 without spin–orbit coupling missed the measured gap by 0.5 eV on average, and was usually too wide.", "The remaining notes are on the crystal's structure and ground state.", "With spin–orbit coupling a gap in r²SCAN is usually too narrow, so it needn't be nearer the real one than the gap without."], "caution": "Some of these results are doubtful; see the notes after them.", "values": {"refractive_index_at_long_wavelengths": 2.04, "electronic_permittivity": 4.17, "refractive_index_at_589_nm": 2.09, "refractive_index_at_589_nm_by_polarisation": {"at 5° from a": 2.03, "along b": 2.1, "nearly perpendicular to the ab plane": 2.15}, "birefringence_at_long_wavelengths": 0.107, "birefringence_at_589_nm": 0.12, "abbe_number": 29, "onset_of_direct_absorption_at_1_per_μm_eV": 4.37, "onset_above_band_gap_eV": 0.06, "onset_of_direct_absorption_at_10_per_μm_eV": 5.11, "direct_absorption_at_589_nm_per_μm": 0, "efficiency_of_an_ideal_solar_cell_0.5_μm_thick_by_direct_absorption_percent": 0.0}, "structure": {"cell": {"a": 15.561, "b": 5.543, "c": 11.347, "beta": 131.86}, "sites": [["Bi", "4c", 0.0221, 0, 0.6946], ["Bi", "4c", 0.1535, 0.5054, 0.6458], ["Bi", "4c", 0.1607, 0.5785, 0.9906], ["Mg", "2a", 0, 0.9903, 0], ["S", "4c", 0.142, 0.4675, 0.2733], ["O", "2b", 0, 0.2777, 0.5], ["O", "2b", 0, 0.756, 0.5], ["O", "4c", 0.0695, 0.4964, 0.3143], ["O", "4c", 0.0929, 0.931, 0.9435], ["O", "4c", 0.1062, 0.244, 0.1775], ["O", "4c", 0.1194, 0.6778, 0.1726], ["O", "4c", 0.1621, 0.7285, 0.8111], ["O", "4c", 0.1729, 0.2338, 0.8141], ["O", "4c", 0.2348, 0.9549, 0.5868]], "relaxed_in": "r²SCAN", "starting_structure": "a guess, made by putting other elements into another crystal's structure, and relaxing or resizing it with learned potentials"}, "ground_state": {"method": "r²SCAN", "program": "dft", "energy_above_hull_meV_per_atom": 0, "magnetic_order": "none"}, "notes_on_the_results": {"notes": ["Every transition is moved up by 0.71 eV, which makes the least direct gap 4.32 eV, as in HSE06. That is also its band gap, to within 0.02 eV.", "The transition across r²SCAN's least direct gap, at Γ, is weak: its Kane energy 2|p|²/m is 0.77 eV, as a mean over polarisations. The first transition at that point whose mean Kane energy is 1 eV or more lies 1.02 eV higher.", "Some polarisation reaches 1 per μm at 4.32 eV, and at 4.93 eV all of them do, a spread of 0.61 eV.", "Up to 11 eV, the mean ε₂, smoothed, has peaks of 5.7 at 6.6 eV and 6.6 at 8.6 eV.", "Spin–orbit coupling, which is left out, narrows the least direct gap by 0.33 eV, and may move the onsets by as much.", "The remaining notes are on the crystal's structure and ground state.", "Without spin–orbit coupling, a wide gap in r²SCAN of an oxide of Bi is typically within about 10% of the measured edge of absorption."]}, "run_times": {"this_property": ["HSE06 single point with band energies (25 atoms, 24 k-points, bands at 1 k-point): 2.9 min on 16 vCPUs (AMD EPYC).", "r²SCAN single point with independent-particle optics, 2 runs (25 atoms, 45 k-points): 68 s (1 k-point for the optics, 44 empty bands) and 21 min (77 empty bands) on 4 vCPUs (Intel Xeon).", "Together these used 2.3 vCPU-hours."]}}